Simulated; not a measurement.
{"material": "rutile TiO₂ with 3 Ta for Ti and 1 Li for Ti in 16 formula units, in the lowest arrangement found, stress-free", "wanted": "its permittivity, soft modes and gap, as a capacitor's dielectric", "series": ["rutile TiO₂ with 3 M for Ti and 1 Li for Ti in 16 formula units, in the lowest arrangement found, stress-free: M changes"], "method": "Plane-wave PAW DFT in VASP 6.6.1 (a patched build, r10), at 0 K and without spin, in a neutral periodic cell, Ti₁₂Ta₃LiO₃₂. It has a cutoff of 600 eV, mostly the GW potentials, a correction for Pulay stress, and 8 k-points, moved a quarter of a step off Γ. The learned potential PET-MAD relaxed all 90 distinct arrangements of the added and missing atoms. It then searched for distortions from 222 shaken starts, and PBEsol relaxed its lowest 6 minima and went on from the lowest. The arrangements had two searches, of which the second and longer favoured symmetric ones, and replaced the first only if PBEsol put it 3 meV per formula unit lower. As the cell repeats, its added Ta and Li atoms form endless rows of sites under 4.7 Å apart. Each functional relaxed the atoms and the lattice itself, and went on downhill wherever a vibration at Γ was unstable, alone or with a strain, whose stiffness was taken from the learned potential. So only distortions with this cell's period were tried. Force constants are by central differences: along all 141 directions in PBEsol, and along the soft and polar ones (23 in r²SCAN+rVV10 and 28 in the LDA) in the others, with PBEsol's between the rest. Optical permittivities and Born charges are by perturbation theory, which VASP doesn't have for meta-GGAs. So each permittivity that is labelled r²SCAN+rVV10 has that functional's structure and forces, but PBEsol's optical part and Born charges on that structure. For fields of 1 MV/cm, the atoms are relaxed at fixed strain under the field's forces on their zero-field Born charges, with the symmetry that the field leaves. Gaps are on a finer mesh through Γ. A hybrid's is for the r²SCAN+rVV10 structure, as PBEsol's gap there plus the hybrid's change from it on a coarse mesh. The dielectric-dependent hybrid is PBE0 with its share of exact exchange set to 1 over PBEsol's mean optical permittivity there.", "definitions": "Permittivities are relative and at fixed strain, for one domain with classical ions at 0 K, and have no part from moving walls, hopping defects or carriers. a, b and c are the conventional axes of the ideal rutile structure, as this cell deforms them. Where it shears them, values along a, b and c are along the three perpendicular directions that lie nearest to them. A mean is a third of the trace. A numerical range is for every force constant being 0.1 eV/Å² stiffer or softer, and a permittivity is given as over a value where a direction that carries a dipole is too flat to resolve. The permittivity between two fields is the change in electric displacement over the change in field, each applied to the relaxed cell. An axis's soft mode is the lowest transverse vibration that gives at least a tenth of the ions' permittivity along it, or else the one that gives most. Where several give about a tenth, a slight change in the forces can change which that is. A negative frequency is an imaginary one. A polar distortion is one that allows a polarisation which the ions on their ideal sites wouldn't, and may be only a dopant's off-centring. Shifts are from the nearest ideal sites, less the anions' mean shift. Their polarisation has no part from the electrons, and includes that of the atoms that move around a dopant or vacancy, which isn't ferroelectricity. Space groups hold within 0.012 Å, and coordinations are Hoppe's effective ones. A cell's framework is the bonds of the cations on Ti's sites, up to 1.3 times each one's mean length. The cell counts as its phase while it keeps most of the ideal framework's bonds, gains few others, and keeps roughly its shape, so it may be tilted, distorted, or rebuilt around a dopant.", "known_errors": ["Against measurements, where the first method is judged by marks that were set beforehand. In these checks alone, a cell with any polar distortion counts as having a 1/ε of 0, since none of the measured crystals is ferroelectric.", "1/ε of rutile, anatase, SnO₂ and GeO₂ at room temperature, in r²SCAN+rVV10, PBEsol and the LDA: 7 values are off by a mean 27%, 31% and 21%, or with signs −23%, −31% and −19% (mark 20%). That misses.", "1/ε of rutile, titanates and BaZrO₃ under 50 K, in r²SCAN+rVV10, PBEsol and the LDA: 6 values are off by a mean 32%, 49% and 31%, or with signs −27%, −49% and −2.7% (mark 20%). That misses.", "1/ε between undoped oxides or their axes, in r²SCAN+rVV10, PBEsol and the LDA: 20 changes are off by 23%, 24% and 26% of their mean size (mark 50%); the sign is right in 20, 20 and 20 of 20 (mark 80%). That passes. Scored again afterwards, with each polar cell's own permittivity: 20 changes are off by 24%, 26% and 26% of their mean size; the sign is right in 20, 19 and 20 of 20.", "1/ε with doping or alloying, in rutile, perovskites and MgO, where Al in rutile has only a sign, in r²SCAN+rVV10, PBEsol and the LDA: 7 changes are off by 132%, 122% and 136% of their mean size (mark 50%); the sign is right in 8, 5 and 7 of 10 (mark 80%). That misses. Scored again afterwards, with each polar cell's own permittivity: 7 changes are off by 62%, 72% and 63% of their mean size; the sign is right in 8, 6 and 7 of 10.", "SrTiO₃'s permittivity between ±1 MV/cm at room temperature, from a fit that is probably extrapolated, and which of two directions in rutile a field lowers more, in r²SCAN+rVV10, PBEsol and the LDA: 1 value is off by 39%, 54% and 17%, or with signs 39%, 54% and 17% (mark 30%); the sign is right in 1, 1 and 1 of 1 (mark 100%). That misses.", "Undoped oxides' soft modes at room temperature, in r²SCAN+rVV10, PBEsol and the LDA: 11 values are off by a mean 17%, 27% and 15%, or with signs −14%, −27% and −9% (mark 15%). That misses.", "Undoped oxides' lattice constants at room temperature, in r²SCAN+rVV10, PBEsol and the LDA: 12 values are off by a mean 0.2%, 0.3% and 1.2%, or with signs −0.2%, −0.3% and −1.2% (mark 0.5%). That passes.", "Undoped oxides' optical permittivity, which for the first method is PBEsol's on its structure, in r²SCAN+rVV10, PBEsol and the LDA: 7 values are off by a mean 15%, 16% and 15%, or with signs 15%, 16% and 15% (mark 10%). That misses.", "Undoped oxides' gaps, mostly optical ones, in HSE06, the dielectric-dependent hybrid, r²SCAN+rVV10, PBEsol and the LDA: 18 values are off by a mean 8%, 6%, 29%, 42% and 40%, or with signs −2.6%, 3.0%, −29%, −42% and −40% (mark 10%); 11 changes are off by 38%, 20%, 38%, 48% and 43% of their mean size (mark 50%); the sign is right in 10, 11, 10, 9 and 10 of 11 (mark 80%). That passes.", "Undoped rutile TiO₂ is much too soft here. Its permittivity in r²SCAN+rVV10 is about 270 along a and 440 along c, against a measured 90 and 167 at room temperature, and 115 and 251 at 4 K (Samara and Peercy). So it probably turns polar too readily with strain or dopants. In PBEsol even the stress-free crystal distorts, by its vibration at (½, ½, ¼), which the real one doesn't.", "A ferroelectric cell's permittivity is that of one frozen domain. So a dopant or strain that makes it more polar can lower it here, and yet raise it at room temperature, by bringing the Curie point nearer. No such permittivity has a check against measurements.", "A finer k-mesh moved a soft mode's force constant by up to 0.1 eV/Å² in rutile, anatase and SrTiO₃, which is about 3% of a permittivity of 100, and 30% of one of 1,000. Equivalent axes can differ by as much. Four cases were repeated whole on finer meshes, which moved their gaps by under 1%.", "In the first 63 repeats in Quantum ESPRESSO, with other potentials, PBEsol's 1/ε differed by a median 3%. Soft crystals differed more: KTaO₃'s permittivity was about 330 here and 2,500 there, and BaO's 109 and 75.", "A doped cell is one arrangement, and not an average over them. So the arrangement, and the cell's shape, can decide the sign of a change, and of a trend with the share.", "The learned potential slightly favours polar forms. Of the first 135 cells that were searched again from another seed, two ended lower, by 1 and 4 meV per formula unit. "], "doubts": ["Some of these results are doubtful; see the notes after them."], "static_permittivity_along_a_b_c": {"r²SCAN+rVV10": [174, 174, 294], "PBEsol": [229, 229, 206], "LDA": [152, 152, 590]}, "mean_static_permittivity": {"r²SCAN+rVV10": 214, "PBEsol": 221, "LDA": 299}, "principal_static_permittivities": {"r²SCAN+rVV10": [128, 220, 294], "PBEsol": [148, 206, 310], "LDA": [115, 188, 600]}, "optical_permittivity_along_a_b_c": {"PBEsol on the r²SCAN+rVV10 structure": [6.71, 6.71, 7.84], "PBEsol": [6.65, 6.65, 7.74], "LDA": [6.76, 6.76, 7.91]}, "along b (the most polarisable axis in PBEsol)": {"static_permittivity's_numerical_range": {"r²SCAN+rVV10": [160, 194], "PBEsol": [201, 276], "LDA": [141, 164]}, "permittivity_between_fields_of_±1_MV_per_cm": {"r²SCAN+rVV10": 147, "PBEsol": 178, "LDA": 129}, "polarisation_gained_in_each_field_uC_per_cm2": {"r²SCAN+rVV10": [12.73, 13.04], "PBEsol": [15.48, 15.94], "LDA": [11.26, 11.47]}, "energy_stored_in_each_field_J_per_cm3": {"r²SCAN+rVV10": [5.83, 5.93], "PBEsol": [7.01, 7.24], "LDA": [5.25, 5.36]}}, "soft_mode_along_a_b_c_per_cm": {"r²SCAN+rVV10": [48, 48, 61], "PBEsol": [43, 43, 73], "LDA": [55, 55, 40]}, "its_share_of_the_ions'_permittivity": {"r²SCAN+rVV10": [0.19, 0.19, 0.52], "PBEsol": [0.33, 0.33, 0.16], "LDA": [0.17, 0.17, 0.79]}, "the_cell's_lowest_and_highest_optical_vibration_per_cm": {"PBEsol": [43, 874]}, "gap_eV": {"r²SCAN+rVV10": 2.25, "PBEsol": 1.94, "LDA": 1.85, "HSE06": 3.43, "dielectric-dependent hybrid": 3.17}, "dielectric-dependent_hybrid's_share_of_exact_exchange": 0.141, "space_group": {"r²SCAN+rVV10": "Cm, whose arrangement is itself polar", "PBEsol": "Cm, whose arrangement is itself polar", "LDA": "Cm, whose arrangement is itself polar"}, "a_b_c_A": {"r²SCAN+rVV10": [4.624, 4.624, 2.97], "PBEsol": [4.635, 4.635, 2.963], "LDA": [4.594, 4.594, 2.94]}, "angles_deg": {"r²SCAN+rVV10": [90.0, 90.0, 90.0], "PBEsol": [90.0, 90.0, 90.0], "LDA": [90.0, 90.0, 90.0]}, "volume_per_formula_unit_A3": {"r²SCAN+rVV10": 31.76, "PBEsol": 31.83, "LDA": 31.02}, "mean_polar_shift_of_Ti_along_a_b_c_A": {"r²SCAN+rVV10": [0.009, 0.009, 0.022], "PBEsol": [0.009, 0.009, 0.043], "LDA": [0.008, 0.008, 0.01]}, "polarisation_of_the_ions'_shifts_by_formal_charges_uC_per_cm2": {"r²SCAN+rVV10": 3.6, "PBEsol": 6.8, "LDA": 1.9}, "what_explains_them_in_r²SCAN+rVV10": {"by_element": {"Ta": {"mean_bond_A": 1.971, "shortest_bond_A": 1.889, "coordination": 5.9, "largest_shift_A": 0.11, "mean_PBEsol_born_charge_along_a_b_c_e": [7.8, 7.8, 7.62]}, "Ti": {"mean_bond_A": 1.954, "shortest_bond_A": 1.84, "coordination": 5.9, "largest_shift_A": 0.08, "mean_PBEsol_born_charge_along_a_b_c_e": [5.94, 5.94, 7.47]}, "Li": {"mean_bond_A": 2.063, "shortest_bond_A": 2.042, "coordination": 6.0, "largest_shift_A": 0.02, "mean_PBEsol_born_charge_along_a_b_c_e": [1.29, 1.29, 1.36]}, "O": {"largest_shift_A": 0.12, "mean_PBEsol_born_charge_along_a_b_c_e": [-3.0, -3.0, -3.56]}}, "framework's_bonds": {"ideal": 96, "lost": 0, "new": 0}, "valence_edge": {"over_the_mean_potential_at_the_oxygen_cores_eV": 122.71, "elements'_shares": {"O": 0.97}}, "conduction_edge": {"over_the_mean_potential_at_the_oxygen_cores_eV": 124.96, "elements'_shares": {"Ti": 0.89, "O": 0.06, "Ta": 0.06}}}, "changes": {"from": "rutile TiO₂, stress-free", "1000 over the mean static permittivity": {"r²SCAN+rVV10": 1.6, "PBEsol": 2.4, "LDA": -0.8, "methods_agree_on_the_sign": "no"}, "the permittivity between fields of ±1 MV/cm along the most polarisable axis": {"r²SCAN+rVV10": -157.0, "PBEsol": -237.0, "LDA": -143.0, "methods_agree_on_the_sign": "yes"}, "the gap, in eV": {"r²SCAN+rVV10": 0.04, "PBEsol": 0.07, "LDA": 0.01, "HSE06": 0.03, "dielectric-dependent hybrid": 0.17, "methods_agree_on_the_sign": "too close to tell"}}, "r²SCAN+rVV10_structure": {"cell_A": [[4.623, 4.623, 5.941], [4.622, 4.622, -5.941], [-4.626, 4.626, -5.941]], "fractional_positions": {"Ta": "0.1274 0.3663 0.0000; 0.6185 0.8865 0.0000; 0.5002 0.4973 0.0000", "Ti": "0.0049 0.0014 0.0000; 0.1262 0.8730 0.4966; 0.0067 0.4929 0.5059; 0.3771 0.6232 0.4962; 0.2482 0.2517 0.5062; 0.6296 0.3695 0.5034; 0.5008 0.9988 0.4941; 0.8809 0.1194 0.5038; 0.2515 0.7584 0.0000; 0.8807 0.6285 0.0000; 0.7528 0.2426 0.0000; 0.7420 0.7578 0.4938", "Li": "0.3726 0.1246 0.0000", "O": "0.0966 0.0975 0.4999; 0.2154 0.2839 0.6826; 0.4713 0.0293 0.6952; 0.0250 0.4752 0.3013; 0.0965 0.5989 0.0000; 0.2774 0.2217 0.3049; 0.1392 0.1506 0.0000; 0.3457 0.3568 0.0000; 0.6079 0.1011 0.0000; 0.0268 0.9720 0.8051; 0.2749 0.7246 0.8021; 0.1521 0.6534 0.4995; 0.3467 0.8472 0.5004; 0.5276 0.4734 0.8023; 0.2217 0.7772 0.1949; 0.4018 0.4036 0.4992; 0.5967 0.5974 0.5001; 0.7766 0.2229 0.8039; 0.4728 0.5268 0.1979; 0.6526 0.1529 0.5005; 0.8462 0.3476 0.4996; 0.7253 0.2757 0.1977; 0.9727 0.0268 0.1961; 0.7237 0.7765 0.6987; 0.9725 0.5266 0.6951; 0.5328 0.9665 0.3174; 0.4019 0.8902 0.0000; 0.7761 0.7245 0.3048; 0.6527 0.6526 0.0000; 0.8484 0.8477 0.0000; 0.8994 0.4045 0.0000; 0.9026 0.9028 0.5008"}}, "notes_on_the_results": {"doubts": ["The functionals differ more than twofold on the polarisation of its ions' shifts, so their static permittivities are for different states.", "In r²SCAN+rVV10, PBEsol and the LDA the cell is polar, so its permittivity may be a frozen ferroelectric's, and far from that at room temperature."]}, "run_times": ["a search with the learned potential PET-MAD, 3 runs (48 atoms): 268 to 411 s each on 16 vCPUs (AMD EPYC).", "a search with the learned potential PET-MAD, 3 runs (48 atoms): 287 to 338 s each on 32 vCPUs (Intel Xeon).", "PBEsol relaxation in VASP, 21 runs (48 atoms): 141 to 1,217 s each on 32 vCPUs (AMD EPYC, Intel Xeon).", "PBEsol forces on displaced atoms in VASP, 18 runs (48 atoms): 1,104 to 2,861 s each on 32 vCPUs (AMD EPYC, Intel Xeon).", "r²SCAN+rVV10 relaxation in VASP, 4 runs (48 atoms): 511 to 1,502 s each on 32 vCPUs (AMD EPYC, Intel Xeon).", "PBEsol permittivity and Born charges by perturbation theory in VASP, 3 runs (48 atoms): 1,293 to 3,534 s each on 32 vCPUs (AMD EPYC, Intel Xeon).", "r²SCAN+rVV10 forces on displaced atoms in VASP, 14 runs (48 atoms): 828 to 2,373 s each on 32 vCPUs (AMD EPYC, Intel Xeon).", "r²SCAN+rVV10 relaxation under constant forces in VASP, 6 runs (48 atoms): 979 to 3,982 s each on 32 vCPUs (AMD EPYC, Intel Xeon).", "r²SCAN+rVV10 levels on a fine mesh in VASP (48 atoms): 1,559 s on 32 vCPUs (AMD EPYC).", "PBEsol relaxation under constant forces in VASP, 4 runs (48 atoms): 356 to 1,279 s each on 32 vCPUs (AMD EPYC, Intel Xeon).", "PBEsol levels on a fine mesh in VASP, 4 runs (48 atoms): 625 to 1,142 s each on 32 vCPUs (AMD EPYC, Intel Xeon).", "LDA relaxation in VASP, 4 runs (48 atoms): 128 to 1,221 s each on 32 vCPUs (AMD EPYC, Intel Xeon).", "LDA forces on displaced atoms in VASP, 6 runs (48 atoms): 227 to 2,017 s each on 32 vCPUs (AMD EPYC).", "LDA permittivity and Born charges by perturbation theory in VASP (48 atoms): 2,052 s on 32 vCPUs (AMD EPYC).", "LDA relaxation under constant forces in VASP, 2 runs (48 atoms): 670 to 1,161 s each on 32 vCPUs (AMD EPYC, Intel Xeon).", "LDA levels on a fine mesh in VASP (48 atoms): 965 s on 32 vCPUs (Intel Xeon).", "HSE06 single point in VASP, 3 runs (48 atoms): 4,333 to 6,090 s each on 32 vCPUs (AMD EPYC, Intel Xeon).", "dielectric-dependent hybrid single point in VASP (48 atoms): 3,289 s on 32 vCPUs (AMD EPYC)."]}